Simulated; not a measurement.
{"formula": "La8GeAs3Se4", "space_group": "R-3m", "property": "surface energy and work function", "of": {"face": "(1 0 -1 1)", "terminations": ["half a plane of La, with GeAsSe2 at 1.75 Å, 4 La at 3.51 Å and As2Se2 at 5.29 Å beneath it as cut", "half a plane of La, with As2Se2 at 1.76 Å, 4 La at 3.54 Å and GeAsSe2 at 5.31 Å beneath it as cut"]}, "method": {"name": "r²SCAN+rVV10 on a slab", "program": "dft", "known_error": "In our r²SCAN tests, work functions were 0.2 eV too low on average and up to 0.7 (37 faces of 16 crystals), and five elements' mean surface energies within 21% of measurement; compounds' are untested."}, "notes": ["The surface stress is rough: in our test on one face of a metal, it went from 0.8 to 1.9 N/m with the mesh and the thickness.", "The cut leaves half of one plane on each side, and a face that ends in a whole plane can have very different values.", "The cut breaks 12.2 La–Se (3.10 to 3.12 Å), 4.6 La–As (3.04 Å) and 1.5 La–Ge (3.03 Å) bonds per nm², for the two new faces together.", "The slab's two sides differ, so its energy and stress are their means, and any pair of numbers is in the order of the terminations.", "The slab is bare and stoichiometric. A learned potential (PET-OMat) chose its cut and starting positions, from which r²SCAN+rVV10 relaxed it, with its middle held. A reconstruction may have been missed, and no other thickness was tried."], "caution": "Some of these results are doubtful; see the notes after them.", "structure": {"cell": {"a": 8.691, "c": 21.285}, "sites": [["La", "6c", 0, 0, 0.253], ["La", "18h", 0.1658, 0.8342, 0.0803], ["Ge", "3a", 0, 0, 0], ["As", "9e", 0.5, 0, 0], ["Se", "3b", 0, 0, 0.5], ["Se", "9d", 0.5, 0, 0.5]], "relaxed_in": "r²SCAN+rVV10", "starting_structure": "a calculated one from the Alexandria database", "slab": {"atoms": 32, "thickness_A": 14.2, "surface_cell": {"a": 8.69, "b": 8.69, "gamma": 120.0}}}, "values": {"mean_surface_energy_J_per_m2": 1.45, "work_function_eV": [2.12, 2.43], "mean_tensile_surface_stress_averaged_over_directions_N_per_m": 0.1, "outer_atoms_move_out_from_slab_middle_A": [{"La": -0.3}, {"La": -0.33}]}, "ground_state": {"method": "r²SCAN+rVV10", "program": "dft", "energy_above_hull_meV_per_atom": 1, "magnetic_order": "none"}, "notes_on_the_results": {"notes": ["Those differ slightly, which adds to the error of any difference between the runs, and can by itself fail a check."]}, "run_times": {"this_property": ["The learned potential PET-OMat, first guess at the structure, which DFT may not use (16 atoms): 8 s on 4 vCPUs (AMD EPYC).", "The learned potential PET-OMat, screening and relaxations of candidate slabs, 3 runs (at most 112 atoms): from 38 s (1 face) to 1.9 min (12 faces) on 16 vCPUs (Intel Xeon), summing to 3.2 min.", "r²SCAN+rVV10 relaxation in a fixed cell, 2 runs (32 atoms, 25 k-points, cell with vacuum): 94 s (5 steps) and 97 s (4 steps) on 16 vCPUs (Intel Xeon).", "r²SCAN+rVV10 single point, 5 runs: from 62 s (16 atoms, 490 k-points) to 2.8 min (16 atoms, 539 k-points) on 16 vCPUs (Intel Xeon), summing to 8.2 min.", "r²SCAN+rVV10 relaxation in a fixed cell (32 atoms, 25 k-points, cell with vacuum, 4 steps): 6.9 min on 16 vCPUs (AMD EPYC).", "r²SCAN+rVV10 single point (32 atoms, 49 k-points, cell with vacuum): 5.2 min on 16 vCPUs (Intel Xeon).", "Together these used 7.1 vCPU-hours.", "These runs were for 3 cuts of its faces together."]}}